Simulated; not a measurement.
{"formula": "Ca5Sn3O", "space_group": "I4/mcm", "property": "electric field gradients and quadrupole couplings", "method": {"name": "r²SCAN", "program": "dft", "known_error": "In our tests on 74 crystals, none a known magnet or with a U, 83 quadrupole couplings lay typically 10% from the measured ones, but small ones can be far off, and in four salts with nearly degenerate d orbitals Fe's Mössbauer splittings were mostly 1.6 to 3 times too large."}, "notes": ["The gradients are for atoms at rest. Vzz is the tensor's principal value of largest size. A coupling is the size of eQVzz/h, for the isotope's tabulated quadrupole moment Q (Stone, IAEA, INDC(NDS)-0833, 2021). A site's number counts its element's sites in the structure's order.", "Spin–orbit coupling is left out, which can move the gradients at and beside Sn. In our tests it moved some heavy elements' by next to nothing, and Bi's in Bi₂Se₃ by over half.", "The gradients are those of the magnetic state, whose order, uneven filling of the orbitals or slight distortion can give a site a gradient or an asymmetry that the structure's symmetry forbids. Where it makes a site's atoms differ, the largest is given. An NQR line leaves out the hyperfine field of that order, which would split it."], "caution": "Some of these results are doubtful; see the notes after them.", "values": {"sites": {"Ca1": {"Vzz_1e21_V_per_m2": 2.12, "asymmetry": 0.0, "isotope": "43Ca", "quadrupole_coupling_size_MHz": 2.09, "highest_NQR_line_MHz": 0.449}, "Ca2": {"Vzz_1e21_V_per_m2": -3.54, "asymmetry": 0.24, "isotope": "43Ca", "quadrupole_coupling_size_MHz": 3.49, "highest_NQR_line_MHz": 0.744}, "Sn1": {"Vzz_1e21_V_per_m2": 19.2, "asymmetry": 0.0}, "Sn2": {"Vzz_1e21_V_per_m2": 8.69, "asymmetry": 0.03}, "O": {"Vzz_1e21_V_per_m2": -0.15, "asymmetry": 0.0, "Vzz_axis": "along c", "isotope": "17O", "quadrupole_coupling_size_MHz": 0.093, "highest_NQR_line_MHz": 0.028}}}, "structure": {"cell": {"a": 8.209, "c": 15.018}, "sites": [["Ca", "4c", 0, 0, 0], ["Ca", "16l", 0.1506, 0.6506, 0.1607], ["Sn", "4a", 0, 0, 0.25], ["Sn", "8h", 0.3753, 0.8753, 0], ["O", "4b", 0, 0.5, 0.25]], "relaxed_in": "r²SCAN", "starting_structure": "a calculated one from the Alexandria database"}, "ground_state": {"method": "r²SCAN", "program": "dft", "energy_above_hull_meV_per_atom": 85, "magnetic_order": "ferromagnetic", "kind_of_order_is_decided_in_this_method": false}, "notes_on_the_results": {"notes": ["By Löwdin's projections, O's p orbital along the axis of Vzz holds 1.68 electrons, and the two across it 1.68 each on average. These counts move charge from anions to cations, so they compare only between sites with like neighbours, and to about 0.03 electron. In our tests an imbalance of under 0.2 electron followed the gradient poorly.", "At Ca1, Ca2, Sn1 and Sn2, a coarser mesh of k-points may change the gradient by up to a quarter, or by 0.04 × 10²¹ V/m² where it is small.", "The remaining notes are on the crystal's structure and ground state.", "The magnetic order is undecided, since the lowest states are too close to rank with confidence. DFT often gives a metal weak moments that the real one lacks, so this one's may not be real."]}, "run_times": {"this_property": ["r²SCAN single point with electric field gradients, 2 runs (18 atoms, spin-polarised): 39 s (200 k-points) and 70 s (432 k-points) on 16 vCPUs (AMD EPYC).", "r²SCAN single point (18 atoms, 200 k-points, spin-polarised): 62 s on 16 vCPUs (AMD EPYC).", "Together these used 46 vCPU-minutes."]}}